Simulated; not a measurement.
{"formula": "La8PtP3Te4", "space_group": "R-3m", "property": "relaxed structure and formation energy", "method": {"name": "r²SCAN+rVV10", "program": "dft", "known_error": "On compounds with a large volume per atom in our tests, it missed measured formation enthalpies by 0.06 eV per atom and volumes by 1.7% on average. Its competing phases and elements may have used any of our builds. Put on one zero, their energies agreed within 0.13 meV per atom in nine of ten, but about one magnetic run in fifty ended in another state."}, "notes": ["A learned potential took the relaxation's first steps, and DFT finished it. No distortion of lower symmetry was looked for, except any that an order of spins or orbitals brings, so the crystal may be unstable against one.", "The values with spin–orbit coupling rest on a further run, with no atom moved and the spins started along c. All the others leave it out.", "The hull is built from a list of measured and predicted phases of these elements, in the same method. Most of those were relaxed by a learned potential and then loosely by DFT, which in a few left the potential's cell as it was.", "In our tests the cohesive energies of 22 transition metals missed by 0.4 eV per atom on average, and a compound carries its elements' errors in proportion.", "The states at the Fermi level are averaged over about 0.1 eV.", "A label such as La1 counts that element's sites, in the structure's order.", "Our list of phases has no other structure of this formula, so none was compared."], "caution": "Some of these results are doubtful; see the notes after them.", "structure": {"cell": {"a": 8.764, "c": 22.146}, "sites": [["La", "6c", 0, 0, 0.2607], ["La", "18h", 0.1675, 0.8325, 0.594], ["Pt", "3a", 0, 0, 0], ["P", "9e", 0.5, 0, 0], ["Te", "3b", 0, 0, 0.5], ["Te", "9d", 0.5, 0, 0.5]], "relaxed_in": "r²SCAN+rVV10", "before_relaxation": {"source": "a calculated one from the Alexandria database", "space_group": "R-3m", "cell": {"a": 8.769, "c": 22.203}, "sites": [["La", "6c", 0, 0, 0.2613], ["La", "18h", 0.1657, 0.8343, 0.5937], ["Pt", "3a", 0, 0, 0], ["P", "9e", 0.5, 0, 0], ["Te", "3b", 0, 0, 0.5], ["Te", "9d", 0.5, 0, 0.5]]}}, "values": {"formation_energy_eV_per_atom": -1.789, "energy_above_hull_meV_per_atom": 32, "cohesive_energy_eV_per_atom": 5.58, "band_gap_eV": 0.0, "states_at_fermi_level_per_eV_per_atom": 0.43, "unenhanced_sommerfeld_coefficient_mJ_per_K2_per_mol_of_atoms": 1.02, "density_g_per_cm3": 6.46, "volume_Å3_per_atom": 30.69, "magnetic_order": "ferromagnetic", "kind_of_order_is_decided_in_this_method": false, "net_moment_μB_per_formula_unit": 1.82, "formation_energy_with_spin_orbit_eV_per_atom": -1.784, "band_gap_with_spin_orbit_eV": 0.0, "states_at_fermi_level_with_spin_orbit_per_eV_per_atom": 0.45, "dimensions_of_bonding": 3, "is_polar": false, "nearest_neighbours_Å": {"La–Pt": 2.99, "La–P": 3.0, "La–Te": 3.27}, "neighbours": {"La1": "3 P at 3.00 Å and 3 Te at 3.28 Å [LaP₃Te₃ octahedron, angles 84 to 94°]", "La2": "1 Pt at 2.99 Å, 2 P at 3.00 Å and 3 Te (2 at 3.27 and 1 at 3.29 Å)", "Pt": "6 La at 2.99 Å [octahedron, angles 86 to 94°]", "P": "6 La at 3.00 Å", "Te1": "6 La at 3.29 Å", "Te2": "6 La (4 at 3.27 and 2 at 3.28 Å)"}, "lowest_mixture_of_other_formulas": [{"formula": "La2PTe", "space_group": "R-3m", "share_of_atoms": 0.688, "formation_energy_eV_per_atom": -1.913, "structure_is_from": "Alexandria"}, {"formula": "La6PTe5", "space_group": "C2/m", "share_of_atoms": 0.188, "formation_energy_eV_per_atom": -1.871, "structure_is_from": "Alexandria"}, {"formula": "LaPt", "space_group": "Cmcm", "share_of_atoms": 0.125, "formation_energy_eV_per_atom": -1.237, "structure_is_from": "the Materials Project"}], "energy_above_that_mixture_meV_per_atom": 32}, "notes_on_the_results": {"notes": ["Through its 3 P and 3 Te, La1 shares edges with 12 La, and corners with 6 La (La–P/Te–La 180°). Through its 2 P and 3 Te, La2 shares edges with 8 La, and corners with 9 La (La–P/Te–La 84 to 180°). That count leaves out Pt.", "The formation energy is relative to double hcp La, fcc Pt, black P (measured enthalpies usually start from red P or else from white P, which lies higher) and trigonal Te.", "The magnetic order is undecided, since a rougher run with opposed spins, which are slight within the atomic spheres, ended near or below parallel spins and wasn't followed up. DFT often gives a metal weak moments that the real one lacks, so this one's may not be real."]}, "run_times": {"relaxation_and_ground_state": ["The learned potential PET-MAD, first guess at the structure, which DFT may not use (16 atoms): 11 s on 4 vCPUs (AMD EPYC).", "r²SCAN+rVV10 single point, 2 runs (16 atoms): 17 s (4×4×4 k-mesh, light settings) and 27 s (25 k-points, spin-polarised) on 4 vCPUs (AMD EPYC).", "r²SCAN+rVV10 single point, 9 runs: from 10 s to 46 s (both of those: 16 atoms, 4×4×4 k-mesh, spin-polarised, light settings) on 16 vCPUs, summing to 3.8 min.", "r²SCAN+rVV10 relaxation, 2 runs (16 atoms, 108 k-points): 15 s (5 steps) and 26 s (spin-polarised, 4 steps) on 16 vCPUs (AMD EPYC).", "r²SCAN+rVV10 single point with band energies (16 atoms, 448 k-points, bands at 60 k-points, spin-polarised): 72 s on 16 vCPUs (AMD EPYC).", "r²SCAN+rVV10 single point with density of states (16 atoms, 50 k-points, 400-point k-mesh for the density of states, spin-polarised): 24 s on 16 vCPUs (Intel Xeon).", "r²SCAN+rVV10+SOC single point with density of states (16 atoms, 50 k-points, 400-point k-mesh for the density of states): 82 s on 16 vCPUs (AMD EPYC).", "Together these used 2.1 vCPU-hours."]}}